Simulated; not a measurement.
{"subject": "α-Ga₂O₃ with F on 1.04% of the O sites (6.5×10²⁰ cm⁻³)", "series": ["Dopants on 1.04% of the O sites of α-Ga₂O₃ (6.5×10²⁰ cm⁻³)", "F on O in α-Ga₂O₃"], "host": {"name": "α-Ga₂O₃", "space_group": "R-3c", "conventional_vectors_ang": {"a": [4.986, 0.0, 0.0], "b": [-2.493, 4.318, 0.0], "c": [0.0, 0.0, 13.444]}, "about": "Its lattice was relaxed beforehand in our DFT code, with r²SCAN.", "conduction_edge_at": "Γ", "valence_edge_at": "0.45 of the way from Γ to X"}, "cell": {"about": "One neutral dopant in a periodic cell with the undoped lattice, so the dopants form an ordered array, all of them substitutional, with no pairs, clusters or compensating defects. It doesn't show whether so much can be dissolved, or how much of it would be active in a real sample. In particular, one neutral dopant can't form a negative DX centre by taking another's electron.", "formula": "Ga64O95F", "nearest_dopants_apart_ang": 12.4, "vectors_ang": [[9.971, 5.757, 4.481], [-9.971, 5.757, 4.481], [0.0, -11.514, 4.481]]}, "structure": {"method": "r²SCAN in VASP 6.6.1 (our patched build), on a k-mesh of 3×3×3, through Γ, with our own optimiser. PBEsol first relaxed 6 starts with no symmetry in a cell of 80 atoms: the dopant on its site, with its neighbours moved out or in, with a bond broken in either of two ways, and shaken. r²SCAN then relaxed the lowest few there, each with the symmetry that it nearly had, and the best once more with no symmetry and a bond stretched. The lowest, and up to three others that might be lower at this concentration, were then relaxed in this cell. A form with less symmetry is taken only if it's lower by about 0.03 eV. In r²SCAN, a dopant whose valence differs from the replaced atom's began with a moment, and unless one is given lost it, or was lower without it. A hybrid's own relaxation, which wasn't run, might trap a carrier that this leaves free.", "site": "O site, beside 4 Ga", "point_group": "2", "keeps_the_site's_symmetry": true, "dopant's_move_ang": 0.13, "bonds_ang": ["Ga 2.022", "Ga 2.022", "Ga 2.279", "Ga 2.279"], "the_replaced_atom's_bonds_ang": ["Ga 1.927", "Ga 1.927", "Ga 2.071", "Ga 2.071"], "atoms_near_the_dopant_ang": ["F 0.000 0.000 0.000", "Ga 0.930 -1.537 0.929", "Ga 0.930 1.537 -0.929", "Ga -1.724 -0.015 1.490", "Ga -1.724 0.015 -1.490", "O -2.355 1.270 -0.008", "O -2.355 -1.270 0.008", "O -0.649 1.425 -2.213", "O -0.649 -1.426 2.213", "O 1.614 0.147 -2.237", "O 1.614 -0.147 2.237", "O -0.870 -1.532 -2.204", "O -0.870 1.532 2.204", "O 2.586 -1.313 0.008", "O 2.586 1.313 -0.008", "O 0.107 -2.993 0.011", "O 0.107 2.993 -0.011", "Ga -1.627 -2.867 -0.817", "Ga -1.627 2.867 0.817", "Ga 0.855 -1.432 -3.062", "Ga 0.855 1.432 3.062", "Ga 3.360 -0.003 -1.419", "Ga 3.360 0.003 1.419", "O 1.612 2.786 -2.278", "O 1.612 -2.786 2.278", "Ga 0.861 -1.437 3.708", "Ga 0.861 1.437 -3.708", "O 1.832 -2.869 -2.237", "O 1.832 2.869 2.237", "O -3.424 -0.127 2.257", "O -3.424 0.127 -2.257"]}, "lattice_strain": {"method": "r²SCAN in VASP 6.6.1 (our patched build): the doped cell's stress, less the undoped cell's and corrected for the plane waves' cutoff and the forces left on its atoms, over the host's stiffness. This is the strain that would free the cell, to first order, averaged over the dopant's orientations. It includes the free carriers' own effect. The bands below are at the undoped lattice, and the gap's further change is the undoped host's under this strain, in r²SCAN.", "known_error": "Against measured lattices, for 17 dopants in Si, Ge, diamond, GaAs, GaSb and two oxides, the median error in the strain over the dopants' density was 0.25 Å³, or 9%, with every sign right, which passed our check. In those oxides, Nb's in SrTiO₃ was 1% too large, and Sn's in In₂O₃ 37% too small. It has no layered host.", "mean_linear_strain_percent": 0.18, "by_axis_percent": {"across c": 0.186, "along c": 0.166}, "linear_strain_over_the_dopants'_density_ang3": 2.77, "gap's_further_change_eV": -0.061}, "bands": {"method": "Each method is a self-consistent run in VASP 6.6.1 (our patched build) on the structure above, with a Gaussian smearing of 0.08 eV and no spin–orbit coupling. Our own script unfolds its orbitals by projecting them on the host's Bloch states. A doped cell's band edge is where most of the weight of the host's edge state has gone, so the dopant's own states may lie in the gap beyond it. Where the dopant splits degenerate states, an edge or valley is the mean of those that fold onto one k-point of the cell. Changes are from the same cell with no dopant, and an edge's own shift is against the mean potential at the cores of the host's atoms beyond the dopant's neighbours. A share on an atom is that of the weight within all the atoms' spheres. Carriers count as free where over half of their orbital (or 35%, if that gives a whole number of them) lies on the host's few states nearest the edge, or nearly all on its nearest dozen, and the edge itself holds some. Two filled orbitals that share one such state evenly count as one. The plane waves reach 430 eV, with the PAW files F, Ga_d_GW and O_GW. The undoped host's Fermi surface for that many carriers comes from fine k-meshes of its primitive cell, in the same method, at 0 K, and gives the rigid bands' values. The unfolded band's shift and slope at one pair of k-points then give the values with the dopant, and those with the same carriers in a uniform background in its place. Those points lie away from the array's Bragg planes, on HSE06's surface for the nearest of 0.5, 1, 2 or 3 carriers in the cell. An ordered array also slows an orbital just by mixing in the host's states that it folds nearby, as a random alloy wouldn't. So the slope is divided by that which the same mixture of up to 14 of the nearest would have in the rigid bands. The Fermi level and the edges keep the array's repulsion between those states, except among nearly level ones, whose mean is taken. The optical mass is ne²/ε₀ωp², with ωp unscreened, so a measured plasma edge lies lower by about √ε∞. It has no enhancement by phonons. None of these functionals has the carriers' dynamical screening, which narrows a real doped crystal's gap, and only the hybrid has part of their exchange. The array folds host states near the conduction edge onto each other, and the dopant's self-consistent potential mixes them. The scattering potential is the root-mean-square matrix element between those that first become nearly level, about 1.04 eV from the edge and 0.59 Å⁻¹ apart, times the cell's volume. Where a second band is nearly level at the same wavevector, the mean includes the element with it too, which may be zero by symmetry. In the Born approximation the rate of scattering between them goes as its square. It isn't a mobility, and says nothing of scattering between other states. It's left out where the dopant mixes them strongly with further levels.", "known_error": "The masses missed our check against measured plasma energies: for 10 pairs of host and dopant, HSE06's median error was 32%, and the meta-GGAs' 19 to 34%. In HSE06, Mo in In₂O₃ got no mass, and counts as a miss. P in Ge was within 1%, Sn in In₂O₃ about 10% too light, C in GaAs 45% too heavy, and Nb in SrTiO₃ 65% too light. Two labs' masses for Al in ZnO themselves differ by a factor of 1.8. The rise of the absorption edge, or of the Fermi level over the valence edge, missed our check: for 10 donors in oxides and GaN, HSE06's was always above the measured one, by a median of 0.24 eV, or 82%, and the meta-GGAs' by 0.23 to 0.29 eV. It had the right order in 39 of the 41 pairs of one lab's samples that differ by over 0.05 eV. The gap's narrowing by carriers missed our check: for Si in β-Ga₂O₃ and Zn in GaAs, HSE06 gave only about 12% of that inferred from measurements, and the meta-GGAs about 5%. In our tests on F in ZnO and Al in Si, a cutoff of 620 eV with finer grids moved the meta-GGAs' change of gap, Fermi level and mass by at most 1%. For Al in 54 atoms of Si, a finer k-mesh moved HSE06's by 3%, 1% and under 1%. The array's shape matters. For 147 dopants in two shapes of cell, scaled to one concentration, r²SCAN's change of gap differed by a median of 0.012 eV (28% of it), and for one in ten by over 0.04 eV, or more than its own size. Between two shapes of cell, for 120 donors and acceptors in r²SCAN, the dopant's effect on the Fermi level differed by a median of 0.006 eV (2% of its depth), and for one in ten by over 0.04 eV (9%). Its effect on the mass differed by under 4% of the mass for nine in ten. ", "r²SCAN, a meta-GGA": {"k_mesh": "3×3×3, through Γ", "spin": "It was run without spin.", "outcome": "Each dopant gives 1 free electron to the host's conduction band, or 6.5×10²⁰ cm⁻³.", "undoped_gap_eV": 3.513, "gap_change_eV": -0.037, "conduction_edge": {"shift_eV": -0.056, "weight_kept_percent": 99, "on_the_dopant_percent": 0.3}, "valence_edge": {"shift_eV": -0.019, "weight_kept_percent": 97, "on_the_dopant_percent": 0.0}, "free_electrons": {"with_the_dopant": {"fermi_level_above_the_conduction_edge_eV": 0.882, "fermi_level_above_the_valence_edge_eV": 4.358, "optical_mass_in_electron_masses": 0.373, "unscreened_plasma_energy_eV": 1.55}, "undoped_in_a_uniform_background": {"gap_change_eV": -0.009, "fermi_level_above_the_conduction_edge_eV": 0.885, "optical_mass_in_electron_masses": 0.373, "unscreened_plasma_energy_eV": 1.55}, "undoped_with_rigid_bands": {"fermi_level_above_the_conduction_edge_eV": 0.883, "optical_mass_in_electron_masses": 0.373, "optical_mass_by_axis": {"across c": 0.368, "along c": 0.384}, "unscreened_plasma_energy_eV": 1.55, "states_at_the_fermi_level_per_eV_cm3": 1.3e+21}, "rigid_bands'_change_with_spin_orbit_coupling": {"fermi_level's_depth_eV": 0.0, "optical_mass_percent": 0}}, "band_at_the_fermi_surface": {"slope_over_the_undoped_band's": 1.0, "with_only_the_seven_nearest_put_down_to_the_array": 1.0, "with_the_array's_own_slowing": 1.0, "weight_kept_percent": 99, "on_the_dopant_percent": 0.4, "on_the_replaced_atom_when_undoped_percent": 0.5}, "scattering_potential_for_electrons_eV_ang3": 42.0}, "TASK, a meta-GGA made for band gaps": {"k_mesh": "3×3×3, through Γ", "spin": "It was run without spin.", "outcome": "Each dopant gives 1 free electron to the host's conduction band, or 6.5×10²⁰ cm⁻³.", "undoped_gap_eV": 4.573, "gap_change_eV": -0.044, "conduction_edge": {"shift_eV": -0.063, "weight_kept_percent": 99, "on_the_dopant_percent": 0.3}, "valence_edge": {"shift_eV": -0.019, "weight_kept_percent": 97, "on_the_dopant_percent": 0.0}, "free_electrons": {"with_the_dopant": {"fermi_level_above_the_conduction_edge_eV": 0.822, "fermi_level_above_the_valence_edge_eV": 5.351, "optical_mass_in_electron_masses": 0.387, "unscreened_plasma_energy_eV": 1.52}, "undoped_in_a_uniform_background": {"gap_change_eV": -0.018, "fermi_level_above_the_conduction_edge_eV": 0.825, "optical_mass_in_electron_masses": 0.386, "unscreened_plasma_energy_eV": 1.52}, "undoped_with_rigid_bands": {"fermi_level_above_the_conduction_edge_eV": 0.822, "optical_mass_in_electron_masses": 0.387, "optical_mass_by_axis": {"across c": 0.381, "along c": 0.401}, "unscreened_plasma_energy_eV": 1.52, "states_at_the_fermi_level_per_eV_cm3": 1.4e+21}}, "band_at_the_fermi_surface": {"slope_over_the_undoped_band's": 1.0, "with_only_the_seven_nearest_put_down_to_the_array": 1.0, "with_the_array's_own_slowing": 1.0, "weight_kept_percent": 99, "on_the_dopant_percent": 0.3, "on_the_replaced_atom_when_undoped_percent": 0.5}, "scattering_potential_for_electrons_eV_ang3": 42.0}, "LAK, a meta-GGA made for gaps and bonding": {"k_mesh": "3×3×3, through Γ", "spin": "It was run without spin.", "outcome": "Each dopant gives 1 free electron to the host's conduction band, or 6.5×10²⁰ cm⁻³.", "undoped_gap_eV": 3.834, "gap_change_eV": -0.039, "conduction_edge": {"shift_eV": -0.058, "weight_kept_percent": 99, "on_the_dopant_percent": 0.3}, "valence_edge": {"shift_eV": -0.019, "weight_kept_percent": 97, "on_the_dopant_percent": 0.0}, "free_electrons": {"with_the_dopant": {"fermi_level_above_the_conduction_edge_eV": 0.862, "fermi_level_above_the_valence_edge_eV": 4.657, "optical_mass_in_electron_masses": 0.376, "unscreened_plasma_energy_eV": 1.54}, "undoped_in_a_uniform_background": {"gap_change_eV": -0.006, "fermi_level_above_the_conduction_edge_eV": 0.865, "optical_mass_in_electron_masses": 0.376, "unscreened_plasma_energy_eV": 1.54}, "undoped_with_rigid_bands": {"fermi_level_above_the_conduction_edge_eV": 0.864, "optical_mass_in_electron_masses": 0.376, "optical_mass_by_axis": {"across c": 0.37, "along c": 0.388}, "unscreened_plasma_energy_eV": 1.54, "states_at_the_fermi_level_per_eV_cm3": 1.3e+21}}, "band_at_the_fermi_surface": {"slope_over_the_undoped_band's": 1.0, "with_only_the_seven_nearest_put_down_to_the_array": 1.0, "with_the_array's_own_slowing": 0.99, "weight_kept_percent": 99, "on_the_dopant_percent": 0.4, "on_the_replaced_atom_when_undoped_percent": 0.5}, "scattering_potential_for_electrons_eV_ang3": 48.0}, "no_result": {"HSE06": "It wasn't run in this cell."}, "agreement": "The methods agree on the number of free carriers. At the undoped lattice the gap narrows in r²SCAN, TASK and LAK. Against the rigid bands', the optical mass changes by no more than 8% in r²SCAN, TASK and LAK."}, "run_times": ["PBEsol relaxation of a doped cell in VASP, 6 runs (80 atoms): 452 to 898 s each on 8 vCPUs (AMD EPYC, Intel Xeon).", "r²SCAN relaxation of a doped cell in VASP, 3 runs (80 to 160 atoms): 2,772 to 8,266 s each on 32 vCPUs (AMD EPYC).", "r²SCAN bands of the doped cell in VASP (160 atoms): 3,664 s on 32 vCPUs (AMD EPYC).", "r²SCAN bands of the undoped cell in VASP (160 atoms): 2,200 s on 32 vCPUs (AMD EPYC).", "r²SCAN bands of the undoped cell with carriers in a uniform background in VASP (160 atoms): 1,874 s on 32 vCPUs (Intel Xeon).", "TASK bands of the doped cell in VASP (160 atoms): 5,396 s on 32 vCPUs (AMD EPYC).", "TASK bands of the undoped cell in VASP (160 atoms): 2,181 s on 32 vCPUs (AMD EPYC).", "TASK bands of the undoped cell with carriers in a uniform background in VASP (160 atoms): 2,234 s on 32 vCPUs (AMD EPYC).", "LAK bands of the doped cell in VASP (160 atoms): 3,829 s on 32 vCPUs (AMD EPYC).", "LAK bands of the undoped cell in VASP (160 atoms): 1,767 s on 32 vCPUs (AMD EPYC).", "LAK bands of the undoped cell with carriers in a uniform background in VASP (160 atoms): 1,896 s on 32 vCPUs (Intel Xeon).", "r²SCAN stress of the doped cell in VASP (160 atoms): 5,178 s on 32 vCPUs (AMD EPYC).", "r²SCAN stress of the undoped cell in VASP (160 atoms): 3,319 s on 32 vCPUs (AMD EPYC)."]}